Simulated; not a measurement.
{"series": "Guests making the same hops into vacancies of amorphous Pd₇₈Cu₆Si₁₆, in which only the guest changes", "guest": "Hg", "host": "amorphous Pd₇₈Cu₆Si₁₆", "what": "One Hg atom on a site of Pd, hopping into a vacancy of that site's element beside it. A real glass needn't diffuse by vacancies, which can close up, above all when it's warm.", "method": "Plane-wave PAW DFT in our DFT code, in neutral cells at the host's own lattice, with a Gaussian smearing of 0.1 eV and no vibrational terms. r²SCAN relaxed the atoms to about 0.025 eV/Å, and ran climbing-image elastic bands to 0.06, at the one k-point (¼, ¼, ¼) and without the program's default test that a top has only one unstable direction. Its energies are single points with a search for lower electronic states, on a shifted 2×2×2 mesh, with a smooth cutoff centred on 510 eV, and are extrapolated to no smearing. PBEsol and RPBE have the same structures, scaled to the host's volume in that functional, with no relaxation or search of their own, so a very low barrier can come out negative. They start from r²SCAN's state, or for a foreign guest from V to Ni afresh, with a moment on it.", "search": "The learned potential PET-MAD-S 1.6 tried 24 random vacancies, each with up to three of its nearest like atoms. 19 stayed open at both ends of a hop with a barrier, and each took its easiest such hop. r²SCAN ran 12 of them for the host's own atom, and these are among those that it confirmed. So they aren't a fair sample of all its sites, and probably favour that atom over a guest. A guest starts from that atom's band. The potential also relaxed three bowed paths for it, and r²SCAN ran the lowest that went another way, if that was about as low. Other neighbours' hops, and the vacancy's way back round the guest, weren't tried.", "definitions": "The substitution energy is that of exchanging a host atom for the guest, with both elements as reservoirs. It and the binding count from any lower state to which the host relaxed once its atom was put back (host_settled_by_eV). A vacancy's formation energy is against its own element too. The binding is positive where the guest makes the vacancy cheaper to form. The barrier is the path's top over its start. The activation over the host's own atom is the guest's barrier, less that atom's on the same hop and less the binding. An element's reference is its crystal, relaxed in each functional: body-centred tetragonal Hg, which swells by over 30% in RPBE; face-centred cubic Pd (μB an atom: 0.4 in r²SCAN, 0.2 in PBEsol, 0.4 in RPBE, though the real metal is no magnet). A rate is (kT/h) exp(−barrier/kT), with that prefactor assumed, for a guest that is already at the start. It ignores the hop back, and so is no rate of diffusion. Neighbours lie within 0.45 Å of the sum of the two covalent radii. Charges and volumes are Bader's, and are null where the program warned of unstable basins at or beside the guest, and for Be, whose charges proved erratic. Moments are Hirshfeld's, and in a host that is otherwise no magnet a small one on the cell alone may be an artefact. atoms_near lists those within 3.6 Å of the guest, by their x, y and z from it in Å. band is at the one k-point, and gives each image's distance of the guest from its start in Å, and its energy in eV. Of the other bands, an unfinished one was usually stopped as too high, so its top is no saddle, and one to no well ends under 0.05 eV below its top. band's_warnings are the program's own codes. estimated_change_at_a_relaxed_volume_eV comes from the pressures and the bulk modulus, and isn't included in any value.", "lab_check": "This missed its check. In 16 cases in Pd–Cu–Si and Fe–Ni–B glasses, changes between guests in the main method's mean activation over the host's own atom were set against those in measured activation energies of diffusion (as tabulated by Faupel et al., Rev. Mod. Phys., 2003). They were off by a mean of 0.92 eV, or 105% of their measured size, and 20 of the 45 over 0.3 eV had the right sign. No barrier, binding, substitution energy or vacancy's energy was checked by itself.", "known_errors": "Sites differ, and one guest's barriers in one host scatter by a median 60% of their mean. A missed path leaves a barrier too high. Twice as many bowed paths from another seed moved 48 barriers by a mean of 0.000 eV (0.0% of their mean size). Going from the one k-point to the mesh moved 1309 barriers of voids and vacancies by a mean of 0.05 eV (5% of their mean size), and a 3×3×3 mesh then moved 16 voids' barriers by a mean of 0.02 eV (1% of their mean size). VASP's r²SCAN, on the same structures, differed from 23 barriers by a mean of 0.005 eV (0.5% of their mean size). The test of a top's order left 13 voids' barriers unchanged, 12 of them in metallic glasses. Three more, in trial cells of nitrides, gave no comparison, as the repeat found a lower start. No larger cell was tried.", "the_host": {"cells": "3 periodic cells with no surface, chosen from four or five for a low energy and no strong Bragg peak, though so small a cell can be partly ordered or demixed. Learned potentials quenched them from the melt (NEP89, under 1 GPa, at about 2 and 30 K/ps). The learned PET-MAD-S 1.6 annealed each briefly and kept whichever of 480 or more local disturbances, swaps of unlike atoms among them, lowered it, and r²SCAN relaxed it to about zero stress. Such a glass can still settle further, and a deposited film can be more porous, less pure or crystalline.", "atoms_in_a_cell": {"Cu": 6, "Pd": 78, "Si": 16}, "in_r²SCAN_without_spin": {"density_g_cm3": 10.33, "one_cell's_rough_bulk_modulus_GPa": 170, "states_at_the_Fermi_level_per_eV_and_atom": 0.42, "mean_Bader_charges_e": {"Cu": 0.23, "Pd": -0.25, "Si": 1.13}}}, "over_the_hops": {"on_Pd_sites": {"substitution_energy_eV": {"count": 4, "mean": {"r²SCAN": 0.51, "PBEsol": 0.4, "RPBE": 0.88}, "r²SCAN's_range": [0.28, 0.71], "r²SCAN's_standard_error": 0.09, "methods'_agreement_beyond_0.05_eV": {"on_each_member's_sign": {"agree": 4, "disagree": 0}, "on_each_pair's_order": {"agree": 6, "disagree": 0}}}, "binding_to_the_vacancy_eV": {"count": 3, "mean": {"r²SCAN": 0.2, "PBEsol": 0.21, "RPBE": 0.2}, "r²SCAN's_range": [0.05, 0.39], "r²SCAN's_standard_error": 0.1, "methods'_agreement_beyond_0.05_eV": {"on_each_member's_sign": {"agree": 2, "disagree": 0, "too_close_to_tell": 1}, "on_each_pair's_order": {"agree": 3, "disagree": 0}}}, "barrier_eV": {"count": 2, "mean": {"r²SCAN": 0.24, "PBEsol": 0.31, "RPBE": 0.2}, "r²SCAN's_range": [0.16, 0.31], "r²SCAN's_standard_error": 0.08, "methods'_agreement_beyond_0.05_eV": {"on_each_member's_sign": {"agree": 2, "disagree": 0}, "on_each_pair's_order": {"agree": 1, "disagree": 0}}}, "activation_over_the_host's_own_atom_eV": {"count": 2, "mean": {"r²SCAN": -0.3, "PBEsol": -0.32, "RPBE": -0.27}, "r²SCAN's_range": [-0.32, -0.27], "r²SCAN's_standard_error": 0.02, "methods'_agreement_beyond_0.05_eV": {"on_each_member's_sign": {"agree": 2, "disagree": 0}, "on_each_pair's_order": {"agree": 0, "disagree": 0, "too_close_to_tell": 1}}}}}, "hops": [{"hop": 1, "cell": 1, "between_sites_of": "Pd", "barrier_eV": {"r²SCAN": 0.16, "PBEsol": 0.24, "RPBE": 0.14}, "end_over_start_eV": {"r²SCAN": -0.09, "PBEsol": 0.01, "RPBE": -0.08}, "substitution_energy_eV": {"r²SCAN": 0.48, "PBEsol": 0.39, "RPBE": 0.85}, "binding_to_the_vacancy_eV": {"r²SCAN": 0.18, "PBEsol": 0.18, "RPBE": 0.17}, "activation_over_the_host's_own_atom_eV": {"r²SCAN": -0.27, "PBEsol": -0.31, "RPBE": -0.25}, "barrier_of_the_host's_own_atom_eV": {"r²SCAN": 0.26, "PBEsol": 0.37, "RPBE": 0.22}, "vacancy's_formation_energy_with_no_guest_eV": {"r²SCAN": 0.85, "PBEsol": 0.96, "RPBE": 0.75}, "log10_of_the_hop's_rate_per_s": {"100 °C": {"r²SCAN": 10.7, "PBEsol": 9.6, "RPBE": 11.0, "spread": 1.4}, "400 °C": {"r²SCAN": 11.9, "PBEsol": 11.3, "RPBE": 12.1, "spread": 0.8}}, "in_r²SCAN": {"with_no_vacancy": {"distance_from_the_site_Å": 0.1, "neighbours": {"Pd": {"count": 9, "shortest_Å": 2.69, "mean_Å": 2.79}, "Si": {"count": 2, "shortest_Å": 2.69, "mean_Å": 2.78}}, "charge_e": 0.1, "volume_Å³": 17.3, "moment_μB": 0.0}, "at_the_start": {"neighbours": {"Pd": {"count": 9, "shortest_Å": 2.66, "mean_Å": 2.86}, "Si": {"count": 1, "shortest_Å": 2.73, "mean_Å": 2.73}}, "charge_e": 0.1, "volume_Å³": 18.6, "moment_μB": 0.0, "atoms_near": "Pd -2.34 -1.26 0.08; Pd 2.54 -0.72 -0.44; Si 0.12 1.74 2.11; Pd 0.41 -2.64 -0.59; Pd 1.77 2.12 0.15; Pd -2.06 1.03 1.56; Pd -1.64 2.18 -1.16; Si -1.03 0.54 -2.74; Pd 0.93 -0.91 -2.70; Pd 2.10 0.33 2.18; Pd 0.85 1.84 -2.41; Pd 1.38 -2.22 2.00"}, "at_the_top": {"neighbours": {"Pd": {"count": 8, "shortest_Å": 2.61, "mean_Å": 2.78}, "Si": {"count": 1, "shortest_Å": 2.66, "mean_Å": 2.66}}, "charge_e": 0.09, "volume_Å³": 18.7, "moment_μB": 0.0, "atoms_near": "Pd -2.38 -0.72 -0.79; Si 0.07 2.16 1.55; Pd 2.47 -0.36 -1.02; Pd 0.49 -2.44 -1.10; Pd -2.13 1.43 0.99; Pd 1.45 -1.87 1.49; Pd 2.14 0.70 1.68; Pd 1.56 2.35 -0.42; Pd -1.29 -2.62 0.80; Si -1.16 0.68 -2.99; Pd 0.82 -0.69 -3.23; Pd -1.72 2.51 -1.68"}, "moving_most_across_the_top": "the guest", "at_the_end": {"neighbours": {"Pd": {"count": 10, "shortest_Å": 2.63, "mean_Å": 2.83}, "Si": {"count": 1, "shortest_Å": 2.65, "mean_Å": 2.65}}, "charge_e": 0.02, "volume_Å³": 18.2, "moment_μB": 0.0}, "jump_Å": 2.19, "neighbours_left_behind": 5, "other_atoms_that_moved_over_1_Å": [], "band": [[0.0, 0.0], [0.3, 0.03], [0.7, 0.1], [1.1, 0.08], [1.4, 0.07], [1.9, -0.05], [2.2, -0.13]], "moved_with_spin": false, "rise_in_the_cell's_pressure_from_start_to_top_GPa": 0.17, "estimated_change_at_a_relaxed_volume_eV": {"barrier": 0.0}}}, {"hop": 2, "cell": 1, "between_sites_of": "Pd", "barrier_eV": {"r²SCAN": 0.31, "PBEsol": 0.37, "RPBE": 0.27}, "end_over_start_eV": {"r²SCAN": -0.16, "PBEsol": -0.2, "RPBE": -0.15}, "substitution_energy_eV": {"r²SCAN": 0.55, "PBEsol": 0.44, "RPBE": 0.93}, "binding_to_the_vacancy_eV": {"r²SCAN": 0.39, "PBEsol": 0.38, "RPBE": 0.38}, "activation_over_the_host's_own_atom_eV": {"r²SCAN": -0.32, "PBEsol": -0.33, "RPBE": -0.29}, "barrier_of_the_host's_own_atom_eV": {"r²SCAN": 0.25, "PBEsol": 0.32, "RPBE": 0.18}, "vacancy's_formation_energy_with_no_guest_eV": {"r²SCAN": 1.24, "PBEsol": 1.41, "RPBE": 1.12}, "log10_of_the_hop's_rate_per_s": {"100 °C": {"r²SCAN": 8.7, "PBEsol": 7.9, "RPBE": 9.3, "spread": 1.4}, "400 °C": {"r²SCAN": 10.8, "PBEsol": 10.4, "RPBE": 11.2, "spread": 0.8}}, "in_r²SCAN": {"with_no_vacancy": {"distance_from_the_site_Å": 0.2, "neighbours": {"Pd": {"count": 8, "shortest_Å": 2.68, "mean_Å": 2.75}}, "charge_e": 0.11, "volume_Å³": 17.1, "moment_μB": 0.0}, "at_the_start": {"neighbours": {"Pd": {"count": 8, "shortest_Å": 2.63, "mean_Å": 2.77}, "Si": {"count": 1, "shortest_Å": 2.87, "mean_Å": 2.87}}, "charge_e": 0.12, "volume_Å³": 18.3, "moment_μB": 0.0, "atoms_near": "Pd -2.50 -0.63 -0.53; Pd -0.95 -1.45 2.09; Pd 2.05 -0.69 -1.64; Pd 1.29 0.24 2.43; Pd 2.22 1.63 -0.14; Pd -1.95 1.70 1.05; Pd 0.32 1.81 -2.15; Si 2.70 -0.67 0.68; Pd -0.72 -1.17 -2.61; Si -1.93 1.14 -2.20; Cu -1.43 -2.90 -0.10; Si -0.02 2.41 2.30; Pd 1.69 -2.51 1.88"}, "at_the_top": {"neighbours": {"Cu": {"count": 1, "shortest_Å": 2.7, "mean_Å": 2.7}, "Pd": {"count": 6, "shortest_Å": 2.6, "mean_Å": 2.76}, "Si": {"count": 1, "shortest_Å": 2.74, "mean_Å": 2.74}}, "charge_e": 0.09, "volume_Å³": 19.0, "moment_μB": 0.0, "atoms_near": "Pd -1.31 -0.20 2.23; Pd 1.98 0.64 -1.68; Pd -2.59 0.60 -0.42; Cu -1.89 -1.93 -0.01; Si 2.56 0.70 0.70; Pd -0.86 0.16 -2.64; Pd 1.61 -1.24 1.98; Pd 0.99 1.49 2.34; Si 1.04 -1.43 -2.37; Pd 2.62 -1.96 -0.62; Pd 1.92 2.87 -0.06; Pd -0.89 -2.71 -2.15"}, "moving_most_across_the_top": "the guest", "at_the_end": {"neighbours": {"Cu": {"count": 1, "shortest_Å": 2.7, "mean_Å": 2.7}, "Pd": {"count": 9, "shortest_Å": 2.68, "mean_Å": 2.85}, "Si": {"count": 1, "shortest_Å": 2.76, "mean_Å": 2.76}}, "charge_e": 0.11, "volume_Å³": 18.3, "moment_μB": 0.0}, "jump_Å": 2.23, "neighbours_left_behind": 5, "other_atoms_that_moved_over_1_Å": ["Cu 1.2"], "band": [[0.0, 0.0], [0.3, 0.06], [0.7, 0.21], [1.3, 0.32], [1.6, 0.27], [2.1, 0.08], [2.2, -0.01], [2.2, -0.05]], "moved_with_spin": false, "rise_in_the_cell's_pressure_from_start_to_top_GPa": 0.17, "estimated_change_at_a_relaxed_volume_eV": {"barrier": 0.0}}}, {"hop": 3, "cell": 3, "between_sites_of": "Pd", "no_barrier": "From both sites the guest relaxed to within 1 Å of one place, so it makes no hop between them.", "no_binding": "The guest's places with and without the vacancy are 2.4 Å apart, so the difference between two sites would count as binding.", "doubts": ["At the start, the guest lies over 1 Å from its place in the hop of the host's own atom."], "substitution_energy_eV": {"r²SCAN": 0.71, "PBEsol": 0.6, "RPBE": 1.07}, "barrier_of_the_host's_own_atom_eV": {"r²SCAN": 0.39, "PBEsol": 0.37, "RPBE": 0.39}, "vacancy's_formation_energy_with_no_guest_eV": {"r²SCAN": 1.16, "PBEsol": 1.4, "RPBE": 1.01}, "in_r²SCAN": {"with_no_vacancy": {"distance_from_the_site_Å": 0.1, "neighbours": {"Pd": {"count": 8, "shortest_Å": 2.73, "mean_Å": 2.85}, "Si": {"count": 2, "shortest_Å": 2.6, "mean_Å": 2.68}}, "charge_e": 0.04, "volume_Å³": 18.0, "moment_μB": 0.0}, "at_the_start": {"neighbours": {"Cu": {"count": 2, "shortest_Å": 2.8, "mean_Å": 2.88}, "Pd": {"count": 8, "shortest_Å": 2.7, "mean_Å": 2.83}}, "charge_e": 0.1, "volume_Å³": 19.4, "moment_μB": 0.0, "atoms_near": "Pd -0.97 1.95 1.59; Pd 1.14 -2.34 0.87; Cu -1.87 1.93 -0.77; Pd -1.58 -2.33 -0.09; Pd 1.61 2.29 0.34; Pd 2.30 -0.26 -1.61; Pd 0.17 -1.97 -2.04; Pd 0.42 1.94 -2.07; Cu -1.31 0.03 -2.66; Pd -2.53 -0.45 1.62; Pd 3.15 0.09 0.90; Si -0.87 -2.40 2.25; Pd -3.33 -0.29 -1.02"}}}, {"hop": 4, "cell": 3, "between_sites_of": "Pd", "no_barrier": "From both sites the guest relaxed to within 1 Å of one place, so it makes no hop between them.", "substitution_energy_eV": {"r²SCAN": 0.28, "PBEsol": 0.17, "RPBE": 0.66}, "binding_to_the_vacancy_eV": {"r²SCAN": 0.05, "PBEsol": 0.07, "RPBE": 0.06}, "barrier_of_the_host's_own_atom_eV": {"r²SCAN": 0.4, "PBEsol": 0.43, "RPBE": 0.32}, "vacancy's_formation_energy_with_no_guest_eV": {"r²SCAN": 1.15, "PBEsol": 1.27, "RPBE": 1.01}, "in_r²SCAN": {"with_no_vacancy": {"distance_from_the_site_Å": 0.2, "neighbours": {"Cu": {"count": 2, "shortest_Å": 2.6, "mean_Å": 2.68}, "Pd": {"count": 7, "shortest_Å": 2.7, "mean_Å": 2.85}, "Si": {"count": 1, "shortest_Å": 2.77, "mean_Å": 2.77}}, "charge_e": 0.03, "volume_Å³": 18.4, "moment_μB": 0.0}, "at_the_start": {"neighbours": {"Cu": {"count": 1, "shortest_Å": 2.8, "mean_Å": 2.8}, "Pd": {"count": 7, "shortest_Å": 2.74, "mean_Å": 2.89}, "Si": {"count": 1, "shortest_Å": 2.64, "mean_Å": 2.64}}, "charge_e": 0.0, "volume_Å³": 20.4, "moment_μB": 0.0, "atoms_near": "Si -1.64 1.19 -1.69; Pd 2.63 -0.69 0.32; Pd -2.34 -0.15 1.52; Cu 0.27 -1.67 -2.23; Pd -0.46 -2.33 1.69; Pd 1.22 -0.28 2.63; Pd -2.09 -1.95 -0.59; Pd 1.14 2.41 -1.29; Pd 1.86 1.92 1.32; Cu 1.35 -2.85 -0.19; Pd 2.25 0.12 -2.22; Pd -0.02 0.82 -3.43"}}}], "run_times": ["r²SCAN relaxations and elastic bands in our DFT code, for a hop into a vacancy, 6 runs (99 atoms): 16 to 35 s each on one H200.", "searches for lower electronic states, and single points in r²SCAN, PBEsol and RPBE, in our DFT code, 12 runs (99 to 100 atoms): 32 to 92 s each on one H200.", "a search for paths on the learned potential PET-MAD-S 1.6, 4 runs (99 atoms): 41 to 387 s each on 4 vCPUs (Intel Xeon).", "r²SCAN relaxations in our DFT code, of a guest on the host's site, 4 runs (100 atoms): 12 to 17 s each on one H200.", "r²SCAN relaxations and elastic bands in our DFT code, for a hop into a vacancy, 2 runs (99 atoms): 30 to 39 s each on one H100.", "r²SCAN relaxation of an element's crystal in our DFT code, 2 runs (1 atoms): 9 to 43 s each on 8 vCPUs (AMD EPYC).", "PBEsol relaxation of an element's crystal in our DFT code, 2 runs (1 atoms): 9 to 17 s each on 8 vCPUs (AMD EPYC).", "RPBE relaxation of an element's crystal in our DFT code, 2 runs (1 atoms): 8 to 129 s each on 8 vCPUs (AMD EPYC).", "searches for lower electronic states, and single points in r²SCAN, PBEsol and RPBE, in our DFT code, 3 runs (100 atoms): 29 to 38 s each on one H100."]}